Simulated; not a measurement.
{"formula": "C4H7LiO2", "space_group": "P2_1/c", "property": "band gap", "method": {"name": "HSE06, without phonons or spin–orbit coupling, but for the values that name the coupling", "program": "dft"}, "structure": {"cell": {"a": 11.589, "b": 4.889, "c": 8.596, "beta": 93.14}, "sites": [["Li", "4e", 0.0013, 0.0983, 0.1442], ["H", "4e", 0.1632, 0.139, 0.3812], ["H", "4e", 0.2428, 0.2297, 0.5506], ["H", "4e", 0.272, 0.7019, 0.363], ["H", "4e", 0.3504, 0.7248, 0.038], ["H", "4e", 0.3537, 0.1225, 0.2408], ["H", "4e", 0.4304, 0.2017, 0.4178], ["H", "4e", 0.4667, 0.5934, 0.8126], ["C", "4e", 0.1207, 0.5891, 0.0781], ["C", "4e", 0.2097, 0.0528, 0.4847], ["C", "4e", 0.3075, 0.6301, 0.9348], ["C", "4e", 0.3947, 0.0332, 0.3466], ["O", "4e", 0.0714, 0.048, 0.6805], ["O", "4e", 0.0971, 0.6639, 0.5486]], "relaxed_in": "r²SCAN+rVV10", "starting_structure": "a measured one from the Crystallography Open Database"}, "values": {"band_gap_eV": 7.0, "gap_type": "direct", "valence_top_at": "Γ", "conduction_bottom_at": "Γ", "least_direct_gap_eV": 7.0, "band_gap_with_spin_orbit_eV": 7.0}, "ground_state": {"method": "r²SCAN+rVV10", "program": "dft", "energy_above_hull_meV_per_atom": 56, "band_gap_eV": 5.62, "magnetic_order": "none"}, "notes_on_the_results": {"notes": ["Spin–orbit coupling doesn't change the gap in r²SCAN on this structure, and so is taken not to change HSE06's.", "The remaining notes are on the crystal's structure and ground state.", "Its volume ends 5% smaller than in the measured structure from which it began. The calculation leaves out thermal and zero-point expansion."], "on_the_method": {"known_error": "In our tests on 19 crystals other than halides to which it gave over 6 eV, HSE06 missed the measured gap, mostly an edge of absorption, by 0.65 eV on average, and was usually too narrow."}}, "run_times": {"this_property": ["HSE06 single point with band energies (56 atoms, 18 k-points, bands at 7 k-points): 43 s on 16 vCPUs (AMD EPYC).", "r²SCAN single point, 2 runs (56 atoms): 7 s (24 k-points) and 15 s (96 k-points) on 16 vCPUs (AMD EPYC).", "r²SCAN single point with band energies, 2 runs (56 atoms, 24 k-points): 9 s (bands at 22 k-points) and 20 s (bands at 73 k-points) on 16 vCPUs (AMD EPYC).", "r²SCAN+SOC single point with band energies (56 atoms, 24 k-points, with a search for the band edges over many further k-points): 26 s on 16 vCPUs (AMD EPYC).", "Together these used 32 vCPU-minutes.", "Of these, the runs added for a study of the band edges with spin–orbit coupling (methods run: r²SCAN, r²SCAN+SOC) used 21 vCPU-minutes.", "A calculation may also rest on runs that weren't added for it."]}}